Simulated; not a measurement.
{"subject": "2H-WS₂ with As on 1% of the S sites (3.7×10²⁰ cm⁻³)", "series": ["Dopants on 1% of the S sites of 2H-WS₂ (3.7×10²⁰ cm⁻³)", "As on S in 2H-WS₂"], "host": {"name": "2H-WS₂", "space_group": "P6_3/mmc", "conventional_vectors_ang": {"a": [3.17, 0.0, 0.0], "b": [-1.585, 2.746, 0.0], "c": [0.0, 0.0, 12.494]}, "about": "Its lattice was relaxed beforehand in our DFT code, with r²SCAN+rVV10. It's the bulk layered crystal, and not a monolayer. Where the cell has several layers, only one holds a dopant.", "conduction_edge_at": "0.53 of the way from Γ to K", "valence_edge_at": "Γ"}, "cell": {"about": "One neutral dopant in a periodic cell with the undoped lattice, so the dopants form an ordered array, all of them substitutional, with no pairs, clusters or compensating defects. It doesn't show whether so much can be dissolved, or how much of it would be active in a real sample. In particular, one neutral dopant can't form a negative DX centre by taking another's electron.", "formula": "W50S99As", "nearest_dopants_apart_ang": 12.5, "vectors_ang": [[0.0, 0.0, 12.494], [7.926, 13.729, 0.0], [-7.926, 13.729, 0.0]]}, "structure": {"method": "r²SCAN+rVV10 in VASP 6.6.1 (our patched build), on a k-mesh of 3×3×3, through Γ, with our own optimiser. PBEsol first relaxed 6 starts with no symmetry in a cell of 72 atoms: the dopant on its site, with its neighbours moved out or in, with a bond broken in either of two ways, and shaken. r²SCAN+rVV10 then relaxed the lowest few there, each with the symmetry that it nearly had, and the best once more with no symmetry and a bond stretched. The lowest, and up to three others that might be lower at this concentration, were then relaxed in this cell. A form with less symmetry is taken only if it's lower by about 0.03 eV. In r²SCAN+rVV10, a dopant whose valence differs from the replaced atom's began with a moment, and unless one is given lost it, or was lower without it. A hybrid's own relaxation, which wasn't run, might trap a carrier that this leaves free.", "site": "S site, beside 3 W", "point_group": "3m", "keeps_the_site's_symmetry": true, "dopant's_move_ang": 0.19, "bonds_ang": ["W 2.542", "W 2.542", "W 2.542"], "the_replaced_atom's_bonds_ang": ["W 2.409", "W 2.409", "W 2.409"], "atoms_near_the_dopant_ang": ["As 0.000 0.000 0.000", "W 0.000 1.837 1.756", "W 1.591 -0.919 1.756", "W -1.591 -0.919 1.756", "S -1.586 2.748 0.197", "S 1.587 -2.748 0.197", "S 1.586 2.748 0.197", "S 3.174 0.000 0.197", "S -1.587 -2.748 0.197", "S -3.174 0.000 0.197", "S 0.000 0.000 3.302", "S 0.000 1.831 -2.926", "S 1.586 -0.915 -2.926", "S -1.586 -0.915 -2.926", "W 3.177 1.835 1.758", "W -3.177 1.835 1.758", "W 0.000 -3.669 1.758"]}, "lattice_strain": {"method": "r²SCAN+rVV10 in VASP 6.6.1 (our patched build): the doped cell's stress, less the undoped cell's and corrected for the plane waves' cutoff and the forces left on its atoms, over the host's stiffness. This is the strain that would free the cell, to first order, averaged over the dopant's orientations. It includes the free carriers' own effect. The bands below are at the undoped lattice, and the gap's further change is the undoped host's under this strain, in r²SCAN+rVV10.", "known_error": "Against measured lattices, for 17 dopants in Si, Ge, diamond, GaAs, GaSb and two oxides, the median error in the strain over the dopants' density was 0.25 Å³, or 9%, with every sign right, which passed our check. In those oxides, Nb's in SrTiO₃ was 1% too large, and Sn's in In₂O₃ 37% too small. It has no layered host.", "mean_linear_strain_percent": -0.046, "by_axis_percent": {"across c": 0.116, "along c": -0.369}, "linear_strain_over_the_dopants'_density_ang3": -1.25, "gap's_further_change_eV": -0.021}, "bands": {"method": "Each method is a self-consistent run in VASP 6.6.1 (our patched build) on the structure above, with a Gaussian smearing of 0.08 eV and no spin–orbit coupling. Our own script unfolds its orbitals by projecting them on the host's Bloch states. A doped cell's band edge is where most of the weight of the host's edge state has gone, so the dopant's own states may lie in the gap beyond it. Where the dopant splits degenerate states, an edge or valley is the mean of those that fold onto one k-point of the cell. Changes are from the same cell with no dopant, and an edge's own shift is against the mean potential at the cores of the host's atoms beyond the dopant's neighbours. A share on an atom is that of the weight within all the atoms' spheres. Carriers count as free where over half of their orbital (or 35%, if that gives a whole number of them) lies on the host's few states nearest the edge, or nearly all on its nearest dozen, and the edge itself holds some. Two filled orbitals that share one such state evenly count as one. The plane waves reach 330 eV, with the PAW files As_GW, S_GW and W_sv. The undoped host's Fermi surface for that many carriers comes from fine k-meshes of its primitive cell, in the same method, at 0 K, and gives the rigid bands' values. The unfolded band's shift and slope at one pair of k-points then give the values with the dopant, and those with the same carriers in a uniform background in its place. Those points lie away from the array's Bragg planes, on HSE06's surface for the nearest of 0.5, 1, 2 or 3 carriers in the cell. An ordered array also slows an orbital just by mixing in the host's states that it folds nearby, as a random alloy wouldn't. So the slope is divided by that which the same mixture of up to 14 of the nearest would have in the rigid bands. The Fermi level and the edges keep the array's repulsion between those states, except among nearly level ones, whose mean is taken. The optical mass is ne²/ε₀ωp², with ωp unscreened, so a measured plasma edge lies lower by about √ε∞. It has no enhancement by phonons. None of these functionals has the carriers' dynamical screening, which narrows a real doped crystal's gap, and only the hybrid has part of their exchange. The array folds host states near the valence edge onto each other, and the dopant's self-consistent potential mixes them. The scattering potential is the root-mean-square matrix element between those that first become nearly level, about 0.34 eV from the edge and 0.46 Å⁻¹ apart, times the cell's volume. Where a second band is nearly level at the same wavevector, the mean includes the element with it too, which may be zero by symmetry. In the Born approximation the rate of scattering between them goes as its square. It isn't a mobility, and says nothing of scattering between other states. It's left out where the dopant mixes them strongly with further levels.", "known_error": "The masses missed our check against measured plasma energies: for 10 pairs of host and dopant, HSE06's median error was 32%, and the meta-GGAs' 19 to 34%. In HSE06, Mo in In₂O₃ got no mass, and counts as a miss. P in Ge was within 1%, Sn in In₂O₃ about 10% too light, C in GaAs 45% too heavy, and Nb in SrTiO₃ 65% too light. Two labs' masses for Al in ZnO themselves differ by a factor of 1.8. The rise of the absorption edge, or of the Fermi level over the valence edge, missed our check: for 10 donors in oxides and GaN, HSE06's was always above the measured one, by a median of 0.24 eV, or 82%, and the meta-GGAs' by 0.23 to 0.29 eV. It had the right order in 39 of the 41 pairs of one lab's samples that differ by over 0.05 eV. The gap's narrowing by carriers missed our check: for Si in β-Ga₂O₃ and Zn in GaAs, HSE06 gave only about 12% of that inferred from measurements, and the meta-GGAs about 5%. In our tests on F in ZnO and Al in Si, a cutoff of 620 eV with finer grids moved the meta-GGAs' change of gap, Fermi level and mass by at most 1%. For Al in 54 atoms of Si, a finer k-mesh moved HSE06's by 3%, 1% and under 1%. The array's shape matters. For 147 dopants in two shapes of cell, scaled to one concentration, r²SCAN's change of gap differed by a median of 0.012 eV (28% of it), and for one in ten by over 0.04 eV, or more than its own size. Between two shapes of cell, for 120 donors and acceptors in r²SCAN, the dopant's effect on the Fermi level differed by a median of 0.006 eV (2% of its depth), and for one in ten by over 0.04 eV (9%). Its effect on the mass differed by under 4% of the mass for nine in ten. ", "r²SCAN, a meta-GGA": {"k_mesh": "3×3×3, through Γ", "spin": "It was run without spin.", "outcome": "Each dopant gives 1 free hole to the host's valence band, or 3.7×10²⁰ cm⁻³.", "undoped_gap_eV": 1.149, "gap_change_eV": -0.029, "conduction_edge": {"shift_eV": 0.012, "weight_kept_percent": 99, "on_the_dopant_percent": 0.2}, "valence_edge": {"shift_eV": 0.041, "weight_kept_percent": 98, "on_the_dopant_percent": 1.2}, "next_valleys": [{"band": "conduction", "at": "0.25 of the way from K to H", "from_the_edge_when_undoped_eV": 0.169, "change_eV": 0.004}], "free_holes": {"with_the_dopant": {"fermi_level_below_the_valence_edge_eV": 0.252, "fermi_level_below_the_conduction_edge_eV": 1.372, "optical_mass_in_electron_masses": 0.726, "unscreened_plasma_energy_eV": 0.836}, "undoped_in_a_uniform_background": {"gap_change_eV": 0.005, "fermi_level_below_the_valence_edge_eV": 0.268, "optical_mass_in_electron_masses": 0.707, "unscreened_plasma_energy_eV": 0.847}, "undoped_with_rigid_bands": {"fermi_level_below_the_valence_edge_eV": 0.268, "optical_mass_in_electron_masses": 0.705, "optical_mass_by_axis": {"across c": 0.678, "along c": 0.768}, "unscreened_plasma_energy_eV": 0.848, "states_at_the_fermi_level_per_eV_cm3": 2.1e+21}, "rigid_bands'_change_with_spin_orbit_coupling": {"fermi_level's_depth_eV": -0.001, "optical_mass_percent": 0}}, "band_at_the_fermi_surface": {"slope_over_the_undoped_band's": 0.97, "with_only_the_seven_nearest_put_down_to_the_array": 0.97, "with_the_array's_own_slowing": 0.88, "weight_kept_percent": 91, "on_the_dopant_percent": 2.1, "mostly_in_its_shell": "p", "on_the_replaced_atom_when_undoped_percent": 0.3}, "scattering_potential_for_holes_eV_ang3": 93.0}, "TASK, a meta-GGA made for band gaps": {"k_mesh": "3×3×3, through Γ", "spin": "It was run without spin.", "outcome": "Each dopant gives 1 free hole to the host's valence band, or 3.7×10²⁰ cm⁻³.", "undoped_gap_eV": 1.374, "gap_change_eV": -0.037, "conduction_edge": {"shift_eV": 0.01, "weight_kept_percent": 98, "on_the_dopant_percent": 0.1}, "valence_edge": {"shift_eV": 0.047, "weight_kept_percent": 98, "on_the_dopant_percent": 1.1}, "next_valleys": [{"band": "conduction", "at": "0.25 of the way from K to H", "from_the_edge_when_undoped_eV": 0.022, "change_eV": 0.009}], "free_holes": {"with_the_dopant": {"fermi_level_below_the_valence_edge_eV": 0.262, "fermi_level_below_the_conduction_edge_eV": 1.599, "optical_mass_in_electron_masses": 0.692, "unscreened_plasma_energy_eV": 0.856}, "undoped_in_a_uniform_background": {"gap_change_eV": 0.003, "fermi_level_below_the_valence_edge_eV": 0.279, "optical_mass_in_electron_masses": 0.68, "unscreened_plasma_energy_eV": 0.864}, "undoped_with_rigid_bands": {"fermi_level_below_the_valence_edge_eV": 0.28, "optical_mass_in_electron_masses": 0.679, "optical_mass_by_axis": {"across c": 0.65, "along c": 0.746}, "unscreened_plasma_energy_eV": 0.864, "states_at_the_fermi_level_per_eV_cm3": 2e+21}}, "band_at_the_fermi_surface": {"slope_over_the_undoped_band's": 0.98, "with_only_the_seven_nearest_put_down_to_the_array": 0.97, "with_the_array's_own_slowing": 0.88, "weight_kept_percent": 90, "on_the_dopant_percent": 1.9, "mostly_in_its_shell": "p", "on_the_replaced_atom_when_undoped_percent": 0.3}, "scattering_potential_for_holes_eV_ang3": 97.0}, "LAK, a meta-GGA made for gaps and bonding": {"k_mesh": "3×3×3, through Γ", "spin": "It was run without spin.", "outcome": "Each dopant gives 1 free hole to the host's valence band, or 3.7×10²⁰ cm⁻³.", "undoped_gap_eV": 1.193, "gap_change_eV": -0.032, "conduction_edge": {"shift_eV": 0.013, "weight_kept_percent": 99, "on_the_dopant_percent": 0.2}, "valence_edge": {"shift_eV": 0.045, "weight_kept_percent": 98, "on_the_dopant_percent": 1.1}, "next_valleys": [{"band": "conduction", "at": "0.25 of the way from K to H", "from_the_edge_when_undoped_eV": 0.163, "change_eV": 0.006}], "free_holes": {"with_the_dopant": {"fermi_level_below_the_valence_edge_eV": 0.26, "fermi_level_below_the_conduction_edge_eV": 1.421, "optical_mass_in_electron_masses": 0.703, "unscreened_plasma_energy_eV": 0.849}, "undoped_in_a_uniform_background": {"gap_change_eV": 0.002, "fermi_level_below_the_valence_edge_eV": 0.277, "optical_mass_in_electron_masses": 0.688, "unscreened_plasma_energy_eV": 0.859}, "undoped_with_rigid_bands": {"fermi_level_below_the_valence_edge_eV": 0.277, "optical_mass_in_electron_masses": 0.687, "optical_mass_by_axis": {"across c": 0.664, "along c": 0.738}, "unscreened_plasma_energy_eV": 0.859, "states_at_the_fermi_level_per_eV_cm3": 2.1e+21}}, "band_at_the_fermi_surface": {"slope_over_the_undoped_band's": 0.98, "with_only_the_seven_nearest_put_down_to_the_array": 0.97, "with_the_array's_own_slowing": 0.88, "weight_kept_percent": 91, "on_the_dopant_percent": 1.9, "mostly_in_its_shell": "p", "on_the_replaced_atom_when_undoped_percent": 0.3}, "scattering_potential_for_holes_eV_ang3": 94.0}, "no_result": {"HSE06": "It wasn't run in this cell."}, "agreement": "The methods agree on the number of free carriers. At the undoped lattice the gap narrows in r²SCAN, TASK and LAK. Against the rigid bands', the optical mass changes by no more than 8% in r²SCAN, TASK and LAK."}, "run_times": ["PBEsol relaxation of a doped cell in VASP, 6 runs (72 atoms): 388 to 977 s each on 8 vCPUs (AMD EPYC).", "r²SCAN+rVV10 relaxation of a doped cell in VASP, 4 runs (72 to 150 atoms): 1,073 to 3,534 s each on 32 vCPUs (AMD EPYC, Intel Xeon).", "r²SCAN bands of the doped cell in VASP (150 atoms): 1,974 s on 32 vCPUs (AMD EPYC).", "r²SCAN bands of the undoped cell in VASP (150 atoms): 2,547 s on 32 vCPUs (AMD EPYC).", "r²SCAN bands of the undoped cell with carriers in a uniform background in VASP (150 atoms): 1,817 s on 32 vCPUs (AMD EPYC).", "TASK bands of the doped cell in VASP (150 atoms): 3,745 s on 32 vCPUs (AMD EPYC).", "TASK bands of the undoped cell in VASP (150 atoms): 3,076 s on 32 vCPUs (Intel Xeon).", "TASK bands of the undoped cell with carriers in a uniform background in VASP (150 atoms): 2,253 s on 32 vCPUs (AMD EPYC).", "LAK bands of the doped cell in VASP (150 atoms): 2,323 s on 32 vCPUs (Intel Xeon).", "LAK bands of the undoped cell in VASP (150 atoms): 2,008 s on 32 vCPUs (Intel Xeon).", "LAK bands of the undoped cell with carriers in a uniform background in VASP (150 atoms): 1,725 s on 32 vCPUs (AMD EPYC).", "r²SCAN+rVV10 stress of the doped cell in VASP (150 atoms): 4,047 s on 32 vCPUs (Intel Xeon).", "r²SCAN+rVV10 stress of the undoped cell in VASP (150 atoms): 2,596 s on 32 vCPUs (AMD EPYC)."]}